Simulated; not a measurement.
{"formula": "MoSn2", "space_group": "P6_222", "property": "relaxed structure and formation energy", "method": {"name": "r²SCAN", "program": "dft", "known_error": "On alloys and other crystals with few anions or none in our tests, it missed measured formation enthalpies by 0.05 eV per atom and volumes by 1.5% on average."}, "notes": ["A learned potential took the relaxation's first steps, and DFT finished it. No distortion of lower symmetry was looked for, except any that an order of spins or orbitals brings, so the crystal may be unstable against one.", "The values with spin–orbit coupling rest on a further run, with no atom moved. All the others leave it out.", "The hull is built from a list of measured and predicted phases of these elements, in the same method. Most of those were relaxed by a learned potential and then loosely by DFT, which in a few left the potential's cell as it was.", "In our tests the cohesive energies of 22 transition metals missed by 0.4 eV per atom on average, and a compound carries its elements' errors in proportion.", "The states at the Fermi level are averaged over about 0.1 eV.", "A label such as Mo1 counts that element's sites, in the structure's order.", "The formation energy is relative to bcc Mo and grey Sn.", "r²SCAN puts grey tin, the reference for Sn, about 0.1 eV per atom too far below white tin, the metal (against the real difference in Mehl et al., arXiv:2010.07168). So a metal's formation energy can be about 0.1 eV too high for each Sn atom, as our fit to measured intermetallics also finds, with a wide scatter. That changes its energy above the hull only where elemental Sn is a competing phase."], "structure": {"cell": {"a": 5.513, "c": 14.241}, "sites": [["Mo", "3a", 0, 0, 0], ["Mo", "3c", 0.5, 0, 0], ["Sn", "6f", 0.5, 0, 0.3968], ["Sn", "6j", 0.1673, 0.3346, 0.5]], "relaxed_in": "r²SCAN", "before_relaxation": {"source": "a calculated one from the Materials Project", "space_group": "P6_222", "cell": {"a": 5.517, "c": 14.248}, "sites": [["Mo", "3a", 0, 0, 0], ["Mo", "3c", 0.5, 0, 0], ["Sn", "6f", 0.5, 0, 0.3968], ["Sn", "6j", 0.1674, 0.3348, 0.5]]}}, "values": {"formation_energy_eV_per_atom": 0.061, "energy_above_hull_meV_per_atom": 61, "cohesive_energy_eV_per_atom": 3.99, "band_gap_eV": 0.0, "states_at_fermi_level_per_eV_per_atom": 0.4, "unenhanced_sommerfeld_coefficient_mJ_per_K2_per_mol_of_atoms": 0.94, "density_g_per_cm3": 8.86, "volume_Å3_per_atom": 20.82, "magnetic_order": "none", "formation_energy_with_spin_orbit_eV_per_atom": 0.064, "band_gap_with_spin_orbit_eV": 0.0, "states_at_fermi_level_with_spin_orbit_per_eV_per_atom": 0.4, "dimensions_of_bonding": 3, "is_polar": false, "nearest_neighbours_Å": {"Mo–Mo": 2.76, "Mo–Sn": 2.86}, "neighbours": {"Mo1": "2 Mo at 2.76 Å and 8 Sn (4 at 2.86 and 4 at 2.90 Å)", "Mo2": "2 Mo at 2.76 Å and 8 Sn (4 at 2.86 and 4 at 2.90 Å)", "Sn1": "4 Mo at 2.90 Å and 11 Sn (1 at 2.94 and 10 at 3.30 to 3.64 Å)", "Sn2": "4 Mo at 2.86 Å and 11 Sn at 3.18 to 3.64 Å"}, "lowest_mixture_of_other_formulas": [{"formula": "Sn", "share_of_atoms": 0.667}, {"formula": "Mo", "share_of_atoms": 0.333}], "energy_above_that_mixture_meV_per_atom": 61}, "notes_on_the_results": {"notes": ["Learned potentials relaxed some other structures of this formula and put them higher, and DFT didn't calculate them. The nearest is in space group Pnma, and is estimated to lie about 70 meV per atom higher.", "The relaxed crystal is itself among the listed phases, one from the Materials Project, and the Materials Project or the COD lists a sample in its space group.", "No lower state came from starting with parallel or opposed spins."]}, "run_times": {"relaxation_and_ground_state": ["r²SCAN single point, 5 runs (18 atoms): from 32 s (144 k-points, light settings) to 1.9 min (32 k-points, spin-polarised) on 4 vCPUs, summing to 4.5 min.", "r²SCAN single point, 8 runs: from 12 s (18 atoms, 324 k-points) to 6.9 min (36 atoms, 96 k-points, spin-polarised, light settings) on 16 vCPUs, summing to 13 min.", "r²SCAN single point, 2 runs (36 atoms, spin-polarised, light settings): 18 s (98 k-points) and 24 s (72 k-points) on one H100 GPU.", "r²SCAN relaxation (18 atoms, 147 k-points, 4 steps): 30 s on 16 vCPUs (AMD EPYC).", "r²SCAN single point with band energies (18 atoms, 147 k-points, bands at 71 k-points): 26 s on 16 vCPUs (AMD EPYC).", "r²SCAN single point with density of states (18 atoms, 54 k-points, 432-point k-mesh for the density of states): 68 s on 4 vCPUs (Intel Xeon Platinum 8488C).", "r²SCAN+SOC single point with density of states (18 atoms, 54 k-points, 432-point k-mesh for the density of states): 10 s on one H100 GPU.", "Together these used 4.0 vCPU-hours and 52 s of an H100."]}}